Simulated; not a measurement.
{"formula": "Zr3Rh4As4", "space_group": "Pm", "property": "Bader charges", "method": {"name": "r²SCAN, with Bader's analysis of the density", "program": "our DFT code", "known_error": "In our tests on over 100 crystals, our DFT code's and VASP's mean charges of an element differed by 0.01 e in the median, and by about 0.3 e at most, in perchlorates, where our DFT code's match a calculation with all the electrons."}, "notes": ["Sites are numbered by element in the order of the structure's list, and are given only where an element's atoms differ by 0.05 e or more.", "A Bader charge is not an oxidation state: in a salt it's usually smaller, and in an alloy it also counts how the atoms share the space.", "Our own script averages the atoms' charges, and gives any maximum of the density on a bond between two like atoms of a non-metal or metalloid to those atoms.", "Electrons between the atoms, as in an electride, count as an atom's unless the density has a maximum there."], "structure": {"cell": {"a": 6.501, "b": 3.974, "c": 7.466, "beta": 90.98}, "sites": [["Zr", "1a", 0, 0, 0], ["Zr", "1a", 0.4893, 0, 0.8484], ["Zr", "1b", 0.5463, 0.5, 0.4785], ["Rh", "1a", 0.3952, 0, 0.2241], ["Rh", "1a", 0.8733, 0, 0.6175], ["Rh", "1b", 0.1894, 0.5, 0.731], ["Rh", "1b", 0.6767, 0.5, 0.1064], ["As", "1a", 0.2402, 0, 0.529], ["As", "1a", 0.776, 0, 0.2986], ["As", "1b", 0.2797, 0.5, 0.0641], ["As", "1b", 0.7932, 0.5, 0.7897]], "relaxed_in": "r²SCAN", "starting_structure": "a calculated one from the Open Quantum Materials Database"}, "values": {"mean_charges_e": {"Zr": 1.66, "Rh": -0.62, "As": -0.63}, "charges_of_unlike_sites_e": {"Zr1": 1.65, "Zr2": 1.64, "Zr3": 1.7, "Rh1": -0.59, "Rh2": -0.55, "Rh3": -0.7, "Rh4": -0.64, "As1": -0.54, "As2": -0.52, "As3": -0.65, "As4": -0.8}, "mean_basin_volumes_Å3": {"Zr": 13.8, "Rh": 18.4, "As": 19.5}}, "ground_state": {"method": "r²SCAN", "program": "our DFT code", "energy_above_hull_meV_per_atom": 89, "magnetic_order": "none"}, "run_times": {"this_property": ["Our DFT code, r²SCAN single point with Bader charges (11 atoms, 450 k-points): 42 s on 16 vCPUs (Intel Xeon)."]}}